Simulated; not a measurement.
{"formula": "VAu2", "space_group": "Immm", "property": "relaxed structure and ground state", "method": {"name": "r²SCAN+rVV10", "program": "dft", "spin_orbit_shift_from": {"band gap": "r²SCAN+rVV10+SOC", "formation energy": "r²SCAN+rVV10+SOC"}, "in_general": "The crystal is relaxed with density functional theory in a plane-wave PAW code, using r²SCAN+rVV10, with spin. That is r²SCAN, a meta-GGA functional, with the nonlocal rVV10 term for dispersion forces. DFT starts from a learned potential's guess (PET-MAD or PET-OMat) where that lies near the starting structure, and from the starting structure too where the guess goes far. A few collinear magnetic orders are tried wherever a moment survives, and the relaxation keeps the starting symmetry unless such an order lowers it. All this is at 0 K, for perfectly ordered crystals, without zero-point energy, spin–orbit coupling or a Hubbard U.", "caveats": ["In our tests, without rVV10, r²SCAN made most magnetic metals' net moments too large, a few by over half. A weak moment can be several times too large, and even a large one may not be real.", "It is sometimes given in Amm2, a subgroup of this structure's Cmcm."]}, "notes": ["In our tests, without rVV10, r²SCAN made most magnetic metals' net moments too large, a few by over half. A weak moment can be several times too large, and even a large one may not be real."], "values": {"volume_Å3_per_atom": 16.41, "density_g_per_cm3": 15.01, "formation_energy_eV_per_atom": -0.16, "cohesive_energy_eV_per_atom": 4.35, "band_gap_eV": 0.0, "formation_energy_with_spin_orbit_eV_per_atom": -0.185, "band_gap_with_spin_orbit_eV": 0.0, "magnetic_order": "antiferromagnetic", "net_spin_moment_μB_per_formula_unit": 0.0, "largest_atomic_spin_moment_μB": 2.17}, "structure": {"cell": {"a": 3.228, "b": 3.576, "c": 8.531}, "sites": [["V", "2a", 0, 0, 0], ["Au", "4i", 0, 0, 0.3367]], "relaxed_in": "r²SCAN+rVV10", "starting_structure": "a measured one from the Crystallography Open Database", "before_relaxation": {"space_group": "Cmcm", "cell": {"a": 8.482, "b": 4.81, "c": 4.684}, "sites": [["V", "4c", 0, 0.22, 0.25], ["Au", "8g", 0.17, 0.72, 0.25]]}}, "measured": ["Measured at an unlisted temperature, in space group Cmcm: a = 8.482 Å, b = 4.810 Å and c = 4.684 Å (Zeitschrift für Metallkunde 53, 433, 1962; COD 1510476). The relaxed volume is 3.1% larger. The relaxed crystal is more symmetric than the measured one: its cell's shape differs by strains of up to 5.5%, and its atoms are displaced by up to 0.15 Å. The measured crystal has twice as many atoms in its primitive cell."], "notes_on_the_results": {"notes": ["Relaxed VAu₂: space group Immm, 3 atoms in the primitive cell, 16.41 Å³ per atom, 15.01 g/cm³", "The crystal began in space group Cmcm with 6 atoms in the primitive cell, and ended within 0.03 Å of this higher symmetry.", "Neighbours: V has 10 Au (8 at 2.78 and 2 at 2.87 Å) and 2 V at 3.23 Å. Au has 5 V (4 at 2.78 and 1 at 2.87 Å) and 7 Au (1 at 2.79, 4 at 2.83 and 2 at 3.23 Å).", "DFT ends in this structure both from the starting structure and from a learned potential's guess.", "Formation energy: −0.160 eV per atom, from bcc V (space group Im-3m) and fcc Au (space group Fm-3m).", "Magnetism: antiferromagnetic, with no net moment. Spins are opposed in all of the V–V pairs at 3.23 Å and in none at 3.58 Å. The spins form alternating (1 0 −1) layers, 3.0 Å apart. The moments within atomic spheres, whose radii are about 0.4 of each atom's shortest bond and so grow with it, are V ±2.17 μB.", "This is the lowest state found from ten collinear starts. On the structure relaxed from parallel spins, rougher runs with fewer k-points give the states these energies in meV per V, by the share of V–V pairs that are opposed: this order (half at 3.38 Å, all at 4.78 Å and half at 4.94 Å), −110; half at 3.38 Å, half at 4.78 Å and 3/4 at 4.94 Å, −92; half at 3.38 Å, half at 4.78 Å and half at 4.94 Å, −87; half at 3.38 Å, half at 4.78 Å and 1/4 at 4.94 Å, −82; all at 3.38 Å, none at 4.78 Å and half at 4.94 Å, −34; parallel, 0. With each relaxed and with the full k-points, this state lies 125 meV per V below parallel spins. The list leaves out further states, from −73 up.", "Band gap (r²SCAN+rVV10): none, so it is a metal. The density of states at the Fermi level, averaged over about 0.1 eV, is 0.45 per eV per atom.", "In r²SCAN+rVV10 it is a metal with spin–orbit coupling and without it. The coupling hardly changes the density of states at the Fermi level.", "Spin moments in μB with the coupling (and without it, on the same k-mesh), started from the ground state's own along c: V 2.13 (2.16). Orbital moments aren't counted.", "In r²SCAN+rVV10 the coupling lowers the formation energy by 0.025 eV per atom, to −0.185."]}, "run_times": {"this_calculation": ["r²SCAN+rVV10 single point, 7 runs (6 atoms): from 17 s (320 k-points, light settings) to 47 s (320 k-points, spin-polarised, light settings) on 4 vCPUs (Intel Xeon), summing to 3.5 min.", "r²SCAN+rVV10 single point, 9 runs (spin-polarised): from 8 s (12 atoms, 160 k-points, light settings) to 34 s (12 atoms, 192 k-points, light settings) on 16 vCPUs, summing to 2.4 min.", "r²SCAN+rVV10 relaxation, 9 runs (spin-polarised): from 12 s (6 atoms, 144 k-points, 4 steps) to 1.7 min (12 atoms, 486 k-points, 4 steps) on 16 vCPUs, summing to 6.8 min.", "r²SCAN+rVV10 single point with band energies (6 atoms, 960 k-points, bands at 1,168 k-points, spin-polarised): 32 s on 16 vCPUs (AMD EPYC).", "r²SCAN+rVV10 single point with density of states (6 atoms, 192 k-points, 1,536-point k-mesh for the density of states, spin-polarised): 10 s on 16 vCPUs (AMD EPYC).", "r²SCAN+rVV10+SOC single point with density of states (6 atoms, 192 k-points, 1,536-point k-mesh for the density of states): 3.6 min on 16 vCPUs (Intel Xeon).", "Together these used 3.8 vCPU-hours."]}}